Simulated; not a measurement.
{"property": "migration barrier of a dopant or an impurity", "host": "SrTiO3", "host_structure": "tetragonal", "guest": "Ge", "defect": "interstitial Ge", "charge": 4, "unpaired_electrons": 0, "choice_of_charge": "A rough first look in r²SCAN tried the charges +4, +2 and 0, and set aside 0, for which it had no lowest form that held its carriers. This one was taken as the lowest of the rest over part of the gap. It needn't be the stable one at a given Fermi level.", "definition": "The highest point of the lowest path that was found on which the guest can travel without end in at least one direction, counted from the defect's lowest form (a form is a relaxed local minimum), at a fixed charge and spin. As for diffusion in equilibrium, the path needn't pass through that form, though a guest that starts there has to get out of it first. The guest may take a host atom's site while that atom stays beside it (within 3.3 Å for the lowest form, unless the path has a lower one, and about 4.7 Å on the way, or 0.3 Å more in the larger cell). It leaves out the energy to form the defect, and any trapping at others.", "method": "Plane-wave PAW DFT in our DFT code, on the host's r²SCAN lattice, with the supercell fixed and all atoms free. Forms were relaxed from many starts and joined by climbing-image elastic bands, in r²SCAN at 420 eV, in 80 sites with one mean-value k-point. The search then went on from its low forms and hops in 270 sites with one mean-value k-point. In all it took 138 relaxations and 130 bands in r²SCAN. r²SCAN's barrier is from single points on the deciding structures, at 520 eV with 2×2×2 k-points. HSE06's adds to each of those the change from r²SCAN to HSE06 in the 80-site cell, where both relaxed the forms and the bands. HSE06 had no search of its own. The barrier has no spin polarisation. Single points at 420 eV, with the searches' k-points, then tested the lowest form and the highest saddle against r²SCAN's triplet and, if that lay under 2.5 eV above, against a start with opposite spins. Warnings about magnetism can come from those. A charged cell has a uniform background, and no correction, which would nearly cancel in a barrier. There is no zero-point, thermal, spin–orbit or added dispersion term.", "known_errors": "Against measured barriers of interstitials, r²SCAN missed 13 in covalent semiconductors, mostly silicon, by 0.11 eV on average (at worst 0.75 too low); 5 of H, Li and He in TiO₂, SnO₂ and In₂O₃ by 0.42 eV on average (at worst 1.15 too low); and 10 loosely measured ones, most in nitrides, by 0.43 eV on average (at worst 1.15 too low). HSE06 did about as well. None was of a halogen or in HfO₂, ZrO₂ or Al₂O₃, and a measured barrier can include trapping or be along a harder direction. The search can miss a lower form or path. A second one, with other random starts and twice the effort, moved 3 of 97 barriers by over 0.1 eV. VASP, on the same structures, came within 0.02 eV of 18 r²SCAN barriers of closed-shell defects in hosts with a gap, on average, and 0.11 at worst.", "migration_barrier_eV": {"r2SCAN": 0.86, "HSE06": 0.91}, "r2SCAN_barrier_is_for_travel": "in all three dimensions, to within about 0.05 eV", "directions": {"about": "These are r²SCAN's as relaxed, and those by extent count from form A. Directions and planes are in the conventional cell, and stand for their equivalents, which together may span more dimensions than one path does. All but the lowest had a lighter search, and so are upper bounds.", "r2SCAN_barriers_by_extent_of_travel_eV": {"along [0 0 1]": 0.87, "in all three dimensions": 0.87}}, "path": {"about": "Structures and energies here are r²SCAN's as relaxed, before the final single points, and energies count from form A. A letter stands for all of a form's copies by symmetry, and a hop may be taken either way. Up to five of the lowest forms are listed, with those on the path. Other atoms than those named may lie well off their sites.", "forms": {"A": {"r2SCAN_energy_eV": 0.0, "is": "Ge between the sites. Nearest to the guest are 5 O at 1.72 to 1.88 Å."}, "B": {"r2SCAN_energy_eV": 0.04, "is": "Ge 1.0 Å from a site of O. Nearest to the guest are 5 O at 1.72 to 1.88 Å."}, "C": {"r2SCAN_energy_eV": 0.04, "is": "Ge between the sites. Nearest to the guest are 5 O at 1.72 to 1.88 Å."}, "D": {"r2SCAN_energy_eV": 0.21, "is": "Ge between the sites. Nearest to the guest are 4 O at 1.73 to 1.80 Å."}, "E": {"r2SCAN_energy_eV": 0.22, "is": "Ge between the sites. Nearest to the guest are 4 O at 1.73 to 1.80 Å."}, "F": {"r2SCAN_energy_eV": 0.32, "is": "Ge between the sites. Nearest to the guest are 5 O at 1.80 to 1.88 Å."}, "G": {"r2SCAN_energy_eV": 0.36, "is": "Ge between the sites. Nearest to the guest are 5 O at 1.80 to 1.88 Å."}, "H": {"r2SCAN_energy_eV": 0.66, "is": "Ge between the sites. Nearest to the guest are 4 O at 1.77 to 1.78 Å."}}, "hops": [{"hop": 1, "between": ["G", "A"], "largest_moves": "Ge by 1.2 Å", "r2SCAN_energies_along_it_eV": [0.36, 0.53, 0.28, 0.15, 0.02]}, {"hop": 2, "between": ["C", "G"], "largest_moves": "Ge by 1.0 Å", "r2SCAN_energies_along_it_eV": [0.07, 0.18, 0.28, 0.32, 0.53, 0.35]}, {"hop": 3, "between": ["A", "F"], "largest_moves": "Ge by 0.9 Å, O by 0.8 Å and O by 0.7 Å", "r2SCAN_energies_along_it_eV": [0.02, 0.22, 0.25, 0.3, 0.49, 0.31]}, {"hop": 4, "between": ["H", "F"], "largest_moves": "O by 1.0 Å and Ge by 0.5 Å", "r2SCAN_energies_along_it_eV": [0.66, 0.67, 0.87, 0.49, 0.32], "is_the_highest": true}], "a_sequence_of_hops_that_repeats": [1, 2, 2, 1, 3, 4, 4, 3], "at_the_highest_saddle": "Nearest to the guest are 4 O at 1.77 to 1.82 Å."}, "r2SCAN_as_relaxed_by_sites_in_the_supercell_eV": {"80": 0.71, "270": 0.87, "80, for the larger cell's form and saddle": 0.64}, "structures": {"about": "The cells are the host's r²SCAN ones. The atoms are those within 4.5 Å of the guest, in Å from it, as r²SCAN relaxed them. The saddle needn't lie beside the lowest form.", "space_group": "I4/mcm (140)", "conventional_cell_ang": [[5.518, 0.0, 0.0], [0.0, 5.518, 0.0], [0.0, 0.0, 7.827]], "supercell_ang": [[-16.554, 0.0, 0.0], [0.0, 16.554, 0.0], [8.277, -8.277, -11.741]], "lowest_form": ["Ge 0.00 0.00 0.00", "O -0.88 -0.88 -1.19", "O 1.71 -0.25 -0.68", "O -0.25 1.71 -0.69", "O -1.47 0.47 1.07", "O 0.47 -1.47 1.07", "Sr 1.10 1.08 1.97", "Ti -2.28 0.84 -0.85", "Ti 0.85 -2.28 -0.84", "Sr 0.83 0.80 -2.85", "Sr -2.05 -2.08 1.31", "O 2.40 2.39 -0.63", "O -0.47 -0.47 3.48", "O 1.02 -2.19 -2.67", "O -2.21 1.01 -2.67", "O -0.38 -3.58 -0.66", "O -3.59 -0.38 -0.65", "Ti 0.90 3.53 -0.60", "Ti 3.58 0.84 -0.60", "O 0.81 3.53 1.31", "O 3.54 0.81 1.31", "Ti -1.93 0.75 3.36", "O -3.17 2.35 -0.46", "Ti 0.80 -1.98 3.35", "O 2.35 -3.18 -0.46", "O -0.60 2.25 3.31", "O 2.27 -0.60 3.31", "Sr -2.08 -2.11 -2.80", "Sr -1.89 3.57 1.38", "Sr 3.60 -1.93 1.38", "O 3.49 0.81 -2.64", "O 0.82 3.49 -2.63"], "highest_saddle": ["Ge 0.00 0.00 0.00", "O -1.31 -1.08 0.48", "O 1.31 -1.09 0.47", "O 1.20 1.35 -0.12", "O -1.21 1.35 -0.09", "O -0.01 -1.97 -1.67", "Sr -0.02 0.40 -2.58", "Sr -0.01 0.35 2.67", "Ti -0.01 -2.75 0.16", "Ti 2.93 0.28 0.21", "Ti -2.94 0.28 0.20", "Ti -0.01 3.10 0.16", "O -2.72 0.12 -1.88", "O 2.73 0.11 -1.89", "O 0.01 2.82 2.02", "O 0.00 -2.80 2.09", "O 2.80 0.48 2.07", "O -2.82 0.47 2.07", "O -0.02 3.08 -1.92", "O -1.40 -3.88 -0.09", "O 1.38 -3.89 -0.09", "Sr 2.74 -2.48 -1.84", "Sr -2.77 -2.48 -1.85", "O -4.09 -1.13 0.18", "O 4.11 -1.11 0.20", "Sr 2.75 -2.52 2.17", "Sr -2.78 -2.52 2.16", "O 1.40 -1.14 3.96", "O 1.37 -1.08 -3.99", "O -1.41 -1.15 3.96", "O -1.38 -1.09 -3.99", "O 4.06 1.70 -0.03", "O -4.08 1.68 -0.03", "O 1.42 4.24 0.15", "O 1.45 1.71 -3.88", "O -1.41 4.26 0.16"]}, "warnings_in_any_run_including_those_set_aside": {"cutoff_below_recommended": "The cutoff of 420 eV is below the recommended 500 eV.", "neb_end_point": "The last end point is at least 0.065 eV higher than another geometry on the same side of the energy maximum, so the barrier from this end point is underestimated.", "barrier_in_doubt": "The path is highest at an end point, so it has no barrier, to the accuracy of force_tolerance.", "lost_moment": "An atom or the cell lost its initial magnetic moment.", "changed_orbitals": "An atom's p, d or f electrons moved to other orbitals or atoms between two SCF runs."}, "run_times": ["a first look at one charge, with several r²SCAN relaxations side by side, in our DFT code (81 atoms): 220 s on 16 vCPUs (AMD EPYC).", "a stretch of the search, which is many r²SCAN relaxations and elastic bands, in our DFT code, 6 runs (81 to 271 atoms): 2,099 to 6,551 s each on 16 vCPUs (AMD EPYC).", "r²SCAN single point, in our DFT code, 2 runs (81 atoms): 22 s each on 16 vCPUs (AMD EPYC).", "r²SCAN single point, at the higher cutoff and on the finer mesh, in our DFT code, 5 runs (271 atoms): 323 to 432 s each on 16 vCPUs (AMD EPYC).", "relaxations in r²SCAN and then in HSE06, in our DFT code, 2 runs (81 atoms): 97 to 102 s each on 16 vCPUs (AMD EPYC).", "elastic bands in r²SCAN and then in HSE06, with their ends' relaxations, in our DFT code, 3 runs (81 atoms): 327 to 711 s each on 16 vCPUs (AMD EPYC).", "HSE06 single point, in our DFT code (81 atoms): 49 s on 16 vCPUs (AMD EPYC).", "r²SCAN single points that test a closed shell against spin-polarised states, in our DFT code, 3 runs (81 to 271 atoms): 54 to 575 s each on 16 vCPUs (AMD EPYC)."]}